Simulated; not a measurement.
{"formula": "Zr4Ir2N", "space_group": "Fd-3m", "property": "electron–phonon coupling and superconductivity", "method": {"name": "An attempt at harmonic phonons and their coupling to the electrons by linear response in r²SCAN, without spin–orbit coupling", "program": "dft", "known_error": "In our tests, several metals that have been made had an imaginary phonon in PBEsol, and of the 48 that didn't, three had one in r²SCAN."}, "structure": {"origin_choice": 2, "cell": {"a": 12.423}, "sites": [["Zr", "16c", 0, 0, 0], ["Zr", "48f", 0.4414, 0.125, 0.125], ["Ir", "32e", 0.2159, 0.2159, 0.2159], ["N", "16d", 0.5, 0.5, 0.5]], "relaxed_in": "r²SCAN", "starting_structure": "a calculated one from the Materials Project"}, "values": {"electron_phonon_coupling_lambda": null, "superconducting_temperature_K": null}, "ground_state": {"method": "r²SCAN", "program": "dft", "energy_above_hull_meV_per_atom": 0, "magnetic_order": "none"}, "notes_on_the_results": {"notes": ["No value is given. In r²SCAN it has an imaginary harmonic phonon, of 5.5i meV at Γ. The crystal may distort, or be held by its atoms' own motion, or the functional may be wrong. Over the three modes of that frequency, Ir has 57% of the atoms' mean square displacement and Zr 40%. Of the mean square motion between Ir and its nearest neighbours (Zr), 15% is along the bonds and the rest across them. Spin–orbit coupling is left out, which may matter with Ir."]}, "run_times": {"this_property": ["r²SCAN single point, 2 runs (28 atoms): 13 s (3×3×3 k-mesh) and 37 s (6×6×6 k-mesh) on 4 vCPUs (AMD EPYC).", "r²SCAN relaxation (28 atoms, 5×5×5 k-mesh, 2 steps): 6 s on 16 vCPUs (AMD EPYC).", "r²SCAN DFPT electron–phonon coupling with its ground state, Boltzmann resistivity and Eliashberg equations, stopped early after an imaginary phonon (28 atoms, 108 k-points, 4-point q-mesh): 5.5 min on 60 vCPUs (Intel Xeon).", "Together these used 5.5 vCPU-hours."]}}